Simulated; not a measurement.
{"formula": "CaMo(PO4)2", "space_group": "C2/m", "property": "relaxed structure and formation energy", "method": {"name": "r²SCAN+U (U = 2.7 eV on Mo)", "program": "dft", "known_error": "On oxides and halides with a U in our tests, it missed measured formation enthalpies by 0.03 eV per atom and volumes by 1% on average. Its competing phases and elements may have used any of our builds. Put on one zero, their energies agreed within 0.13 meV per atom in nine of ten, but about one magnetic run in fifty ended in another state."}, "notes": ["The hull is built from a list of measured and predicted phases of these elements, in the same method. Most of those were relaxed by a learned potential and then loosely by DFT, which in a few left the potential's cell as it was.", "The energies of the metals with a U, and of O₂, F₂ and Cl₂, each have a shift that is fitted to measured formation enthalpies.", "A label such as O1 counts that element's sites, in the structure's order.", "Through its 6 O, Ca shares edges with 2 Mo, and corners with 6 P. Through its 6 O, Mo shares edges with 2 Ca, and corners with 6 P. Through its 4 O, P shares corners with 3 Ca and 3 Mo.", "The formation energy is relative to fcc Ca, Mo's fitted energy, black P (measured enthalpies usually start from red P or else from white P, which lies higher) and O₂'s fitted energy.", "Our list of phases has no other structure of this formula, so none was compared.", "Its gap is called direct or indirect in the zone of the magnetic cell, which is twice as large as the crystal's primitive cell and folds its bands.", "The gap in r²SCAN+U may be too narrow, but a U on Mo or W can also open a gap in a crystal that is really a metal.", "r²SCAN+U can choose the wrong magnetic order, or give one to a crystal that really has none."], "caution": "Some of these results are doubtful; see the notes after them.", "structure": {"cell": {"a": 7.965, "b": 5.324, "c": 7.108, "beta": 91.97}, "sites": [["Ca", "2a", 0, 0, 0], ["Mo", "2c", 0, 0, 0.5], ["P", "4i", 0.3632, 0, 0.7308], ["O", "4i", 0.2425, 0, 0.5548], ["O", "4i", 0.281, 0, 0.9169], ["O", "8j", 0.0267, 0.2601, 0.2862]], "relaxed_in": "r²SCAN+U (U = 2.7 eV on Mo)", "before_relaxation": {"source": "a calculated one from the Open Quantum Materials Database", "space_group": "C2/m", "cell": {"a": 7.928, "b": 5.3, "c": 6.952, "beta": 91.95}, "sites": [["Ca", "2a", 0, 0, 0], ["Mo", "2c", 0, 0, 0.5], ["P", "4i", 0.3638, 0, 0.7349], ["O", "4i", 0.2451, 0, 0.5523], ["O", "4i", 0.2818, 0, 0.926], ["O", "8j", 0.0238, 0.259, 0.2822]]}}, "values": {"formation_energy_eV_per_atom": -2.656, "energy_above_hull_meV_per_atom": 5, "band_gap_eV": 1.58, "gap_is_direct": true, "least_direct_gap_eV": 1.58, "density_g_per_cm3": 3.59, "volume_Å3_per_atom": 12.55, "magnetic_order": "antiferromagnetic", "kind_of_order_is_decided_in_this_method": true, "net_moment_μB_per_formula_unit": 0.0, "dimensions_of_bonding": 3, "is_polar": false, "nearest_neighbours_Å": {"P–O": 1.5, "Mo–O": 1.96, "Ca–O": 2.33}, "neighbours": {"Ca": "6 O (2 at 2.33 and 4 at 2.46 Å) [4 more O at 3.23 Å]", "Mo": "6 O (2 at 1.96 and 4 at 2.07 Å) [MoO₆ octahedron, angles 84 to 96°]", "P": "4 O (1 at 1.50, 1 at 1.55 and 2 at 1.56 Å)", "O1": "1 P at 1.55 Å and 1 Mo at 1.96 Å (P–O–Mo 138°)", "O2": "1 P at 1.50 Å and 1 Ca at 2.33 Å", "O3": "1 P at 1.56 Å, 1 Mo at 2.07 Å (P–O–Mo 133°) and 1 Ca at 2.46 Å"}, "shortest_distances_of_other_pairs_Å": {"Ca–Mo": 3.55}, "lowest_mixture_of_other_formulas": [{"formula": "Ca2P2O7", "space_group": "P4_1", "share_of_atoms": 0.458, "formation_energy_eV_per_atom": -3.098}, {"formula": "MoO(PO4)", "space_group": "P4/n", "share_of_atoms": 0.292, "formation_energy_eV_per_atom": -2.251, "structure_is_from": "the Materials Project"}, {"formula": "MoPO4", "space_group": "Cmcm", "share_of_atoms": 0.25, "formation_energy_eV_per_atom": -2.339, "structure_is_by_analogy": true}], "energy_above_that_mixture_meV_per_atom": 5}, "notes_on_the_results": {"notes": ["DFT reaches this structure both by itself and after a learned potential has taken the relaxation's first steps. No distortion of lower symmetry was looked for, except any that an order of spins or orbitals brings, so the crystal may be unstable against one.", "Occupations of the d shells' natural orbitals, out of 1 for each spin, with U = 2.7 eV on Mo: Mo, majority 0.98, 0.97, 0.34, 0.31, 0.28 and minority 0.32, 0.29, 0.19, 0.15, 0.11.", "The electrons with a U may settle in several states, and this is the lowest that a search found in this cell."]}, "run_times": {"relaxation_and_ground_state": ["The learned potential PET-MAD, first guess at the structure, which DFT may not use (12 atoms): 11 s on 4 vCPUs (Intel Xeon).", "r²SCAN+U single point, 11 runs: from 7 s (12 atoms, 60 k-points, light settings) to 20 s (12 atoms, 60 k-points, spin-polarised) on 4 vCPUs (AMD EPYC), summing to 2.4 min.", "r²SCAN+U single point, 9 runs (spin-polarised): from 8 s (24 atoms, 36 k-points, light settings) to 27 s (24 atoms, 144 k-points) on 16 vCPUs (AMD EPYC), summing to 1.9 min.", "r²SCAN+U search for the lowest filling of the orbitals, 3 runs (spin-polarised, light settings): from 17 s (24 atoms, 12 k-points) to 71 s (12 atoms, 18 k-points) on 4 vCPUs (AMD EPYC), summing to 2.2 min.", "r²SCAN+U relaxation, 2 runs (12 atoms, spin-polarised): 10 s (48 k-points, 6 steps) and 13 s (60 k-points, 8 steps) on 16 vCPUs (AMD EPYC).", "r²SCAN+U single point with band energies, 3 runs (24 atoms, 144 k-points, spin-polarised): from 31 s (bands at 30 k-points) to 70 s (bands at 147 k-points) on 16 vCPUs (AMD EPYC), summing to 2.3 min.", "Together these used 92 vCPU-minutes."]}}